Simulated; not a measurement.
{"formula": "SrNb4Se8", "space_group": "C2/m", "property": "electric field gradients and quadrupole couplings", "method": {"name": "r²SCAN+rVV10", "program": "dft", "known_error": "In our tests on 74 crystals, none a known magnet or with a U, 83 quadrupole couplings lay typically 10% from the measured ones, but small ones can be far off, and in four salts with nearly degenerate d orbitals Fe's Mössbauer splittings were mostly 1.6 to 3 times too large."}, "notes": ["The gradients are for atoms at rest. Vzz is the tensor's principal value of largest size. A coupling is the size of eQVzz/h, for the isotope's tabulated quadrupole moment Q (Stone, IAEA, INDC(NDS)-0833, 2021). A site's number counts its element's sites in the structure's order.", "The gradients are those of the magnetic state, whose order, uneven filling of the orbitals or slight distortion can give a site a gradient or an asymmetry that the structure's symmetry forbids. Where it makes a site's atoms differ, the largest is given. An NQR line leaves out the hyperfine field of that order, which would split it.", "The remaining notes are on the crystal's structure and ground state.", "r²SCAN+rVV10 can give a metal moments that are too large, or that the real one lacks, and can choose the wrong order."], "caution": "Some of these results are doubtful; see the notes after them.", "structure": {"cell": {"a": 12.342, "b": 7.179, "c": 9.337, "beta": 127.13}, "sites": [["Sr", "2a", 0, 0, 0], ["Nb", "4h", 0, 0.2976, 0.5], ["Nb", "4i", 0.2769, 0, 0.5043], ["Se", "4i", -0.0031, 0, 0.6768], ["Se", "4i", 0.4668, 0, 0.2455], ["Se", "8j", 0.236, 0.2568, 0.2851]], "relaxed_in": "r²SCAN+rVV10", "starting_structure": "a calculated one from the Alexandria database"}, "values": {"sites": {"Sr": {"Vzz_1e21_V_per_m2": -8.01, "asymmetry": 0.44, "isotope": "87Sr", "quadrupole_coupling_size_MHz": 59.1, "highest_NQR_line_MHz": 9.69}, "Nb1": {"Vzz_1e21_V_per_m2": 3.97, "asymmetry": 0.43, "Vzz_axis": "at 77° to its shortest bond (to Se)", "isotope": "93Nb", "quadrupole_coupling_size_MHz": 30.7, "highest_NQR_line_MHz": 5.03}, "Nb2": {"Vzz_1e21_V_per_m2": 7.52, "asymmetry": 0.68, "Vzz_axis": "along b", "isotope": "93Nb", "quadrupole_coupling_size_MHz": 58.2, "highest_NQR_line_MHz": 9.33}, "Se1": {"Vzz_1e21_V_per_m2": -6.55, "asymmetry": 0.5}, "Se2": {"Vzz_1e21_V_per_m2": -5.07, "asymmetry": 0.6}, "Se3": {"Vzz_1e21_V_per_m2": -3.5, "asymmetry": 0.44}}}, "ground_state": {"method": "r²SCAN+rVV10", "program": "dft", "energy_above_hull_meV_per_atom": 76, "magnetic_order": "antiferromagnetic"}, "notes_on_the_results": {"notes": ["By Löwdin's projections, Nb1's d orbitals hold 4.10 electrons, and dxy + dx²−y² − (dxz + dyz)/2 − dz² is +0.18, with z along the axis of Vzz; Nb2's d orbitals hold 4.01 electrons, and dxy + dx²−y² − (dxz + dyz)/2 − dz² is +0.24, with z along the axis of Vzz. These counts move charge from anions to cations, so they compare only between sites with like neighbours, and to about 0.03 electron. A positive imbalance makes Vzz more positive, but uneven p orbitals, which aren't counted, often outweigh it.", "At Sr, Se1, Se2 and Se3, a coarser mesh of k-points may change the gradient by up to a quarter, or by 0.04 × 10²¹ V/m² where it is small.", "The remaining notes are on the crystal's structure and ground state.", "The ground state's bands, in r²SCAN+rVV10, touch or overlap only slightly, and that functional can close a real gap."]}, "run_times": {"this_property": ["r²SCAN+rVV10 single point with electric field gradients, 2 runs (13 atoms, spin-polarised): 3.9 min (294 k-points) and 6.1 min (567 k-points) on 16 vCPUs (Intel Xeon).", "r²SCAN+rVV10 single point (13 atoms, 294 k-points, spin-polarised): 2.5 min on 16 vCPUs (AMD EPYC).", "Together these used 3.3 vCPU-hours."]}}